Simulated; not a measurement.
{"formula": "CuMg(SeO4)2", "space_group": "P2_1/c", "property": "electronic permittivity and Born charges", "method": {"name": "HSE06 perturbation theory, with the ions held, on the structure from r²SCAN, in its magnetic order", "program": "dft", "known_error": "In our tests of HSE06 on 15 magnetic insulators, beside four in which it gave no value or didn't finish, the electronic permittivity was typically 6% from the measured one, and no crystal's mean error was much over 10%, except in two compounds of Eu, whose values were 20 and 51% too high."}, "notes": ["The indices and the reflectance, at normal incidence, hold well below the gap and above the vibrations, and the polarisability is by Clausius and Mossotti's relation. A single permittivity is a mean over directions, and the single index and the reflectance follow from the mean electronic permittivity. The principal indices are listed lowest first, and the birefringence is their spread.", "Tensors have x along a and y in the plane of a and b, and a Born tensor is that of the atom at its site's listed position, with a row for each direction of the field. An element's sites are numbered in the structure's order.", "The structure's stability wasn't tested in HSE06.", "The remaining notes are on the crystal's structure and ground state.", "r²SCAN can choose the wrong magnetic order, or give one to a crystal that really has none."], "caution": "The crystal's structure or ground state is in some doubt; see the notes after the results.", "values": {"electronic_permittivity": 2.97, "refractive_index": 1.72, "principal_refractive_indices": [1.68, 1.742, 1.749], "birefringence": 0.069, "reflectance_below_the_gap": 0.071, "electronic_polarisability_Å3_per_formula_unit": 14.3, "electronic_permittivity_tensor": [[2.92, 0, -0.12], [0, 3.03, 0], [-0.12, 0, 2.96]], "born_charges_e": [{"site": "Cu", "mean": 2.26, "tensor": [[2.17, 0.28, 0.01], [0.44, 2.4, 0.57], [-0.58, -0.03, 2.21]]}, {"site": "Mg", "mean": 2.37, "tensor": [[2.47, -0.18, -0.44], [-0.04, 2.35, -0.22], [0.37, 0.24, 2.29]]}, {"site": "Se", "mean": 3.64, "tensor": [[3.58, 0.39, -0.4], [-0.05, 3.83, -0.11], [-0.13, -0.36, 3.51]]}, {"site": "O1", "mean": -1.39, "tensor": [[-1.53, 0.32, -0.3], [0.3, -1.2, 0.18], [-0.45, 0.21, -1.43]]}, {"site": "O2", "mean": -1.62, "tensor": [[-0.93, 0.22, 0.08], [-0.01, -2.47, -0.13], [-0.02, -0.29, -1.46]]}, {"site": "O3", "mean": -1.47, "tensor": [[-1.47, -0.46, 0.66], [-0.48, -1.31, 0.48], [0.63, 0.45, -1.62]]}, {"site": "O4", "mean": -1.48, "tensor": [[-1.97, 0.46, 0.18], [0.54, -1.23, -0.05], [0.07, -0.05, -1.25]]}]}, "structure": {"cell": {"a": 5.024, "b": 8.845, "c": 8.061, "beta": 122.52}, "sites": [["Cu", "2a", 0, 0, 0], ["Mg", "2d", 0.5, 0, 0.5], ["Se", "4e", 0.1857, 0.1834, 0.7257], ["O", "4e", 0.1515, 0.6352, 0.9676], ["O", "4e", 0.1784, 0.127, 0.2438], ["O", "4e", 0.2455, 0.1211, 0.9357], ["O", "4e", 0.4829, 0.1284, 0.7115]], "relaxed_in": "r²SCAN", "starting_structure": "a guess, made by putting other elements into another crystal's structure, and relaxing or resizing it with learned potentials"}, "ground_state": {"method": "r²SCAN", "program": "dft", "energy_above_hull_meV_per_atom": 0, "magnetic_order": "antiferromagnetic"}, "notes_on_the_results": {"notes": ["The remaining notes are on the crystal's structure and ground state.", "Without a U, the gap in r²SCAN of a compound with moments on an open d shell can be several times too narrow."]}, "run_times": {"this_property": ["HSE06 single point (24 atoms, 20 k-points, spin-polarised): 50 s on 16 vCPUs (AMD EPYC).", "HSE06 DFPT permittivity and Born charges with their ground state (24 atoms, 20 k-points, further k-points of its own for the field's response, spin-polarised): 6.2 min on 32 vCPUs (AMD EPYC).", "Together these used 3.5 vCPU-hours."]}}